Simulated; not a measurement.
{"material": "amorphous Hf₀.₉La₀.₁O₁.₉₅ on Si", "family": "amorphous insulators on silicon, germanium and other cubic channels", "design": {"channel": "Si", "host": "Hf", "guest": "La", "share": 0.1, "nitrogen": 0}, "what": "one cell of amorphous Hf₀.₉La₀.₁O₁.₉₅", "formula": "Hf32La4O70", "method": "Quenched from the melt with the learned potential PET-MAD, which also gave the vibrations, and relaxed with its cell in r²SCAN (our DFT code). The gap with vibrations is from one snapshot, so its difference from the gap at rest is noisy. A gap is at Γ. It passes over one filled level for every 20 anions, and up to as many empty ones that are spread over fewer than ten atoms. The optical permittivity is from r²SCAN in VASP.", "check_against_measurements": {"summary": "This method failed its check, against internal photoemission from one group on 12 channels and photoemission from seven groups on silicon. Between channels, a change in the insulator's conduction edge over the channel's valence edge was 0.68 eV off (root mean square), where 0.5 was allowed and predicting no change gives 0.70. A change of insulator was 0.69 eV off for electrons, against 0.64, and 0.87 for holes, against 0.92. Without silica, both were about twice as far off as predicting no change. Against internal photoemission, the conduction edges of insulators other than silica lay 0.5 eV too low on silicon, on average, and 0.5 eV too high on germanium. Barriers for holes were 0.7 eV too high on average, and Al₂O₃'s and HfO₂'s on silicon 0.9 to 2.3 eV too high. Nine of the alloy channels weren't compared, SiGe among them. The channel's gap, which the barrier for electrons subtracts, is unchecked, as are the density, the permittivity and the bonds.", "properties": {}}, "caveats": ["By our own rule, a cell is partly crystallised if its cations' strongest Bragg peak is over half a perfect crystal's. Glassy ones have 0.15 to 0.4 of it, and some lie between.", "The hybrid's gaps of these glasses can miss those of real films by about 2 eV either way. Silica's is 9.9 eV against a measured 8.9 (Afanas'ev and Stesmans, 2000)."], "quench_ps": 13.8, "partly_crystallised": false, "density_g_cm3": 9.006, "optical_permittivity_zz": 4.22, "gap_ev": {"r2scan": 4.722, "hse06": 5.843, "dielectric_dependent_pbe0": 6.478, "dielectric_dependent_pbe0_with_vibrations": 6.208}, "cations": {"Hf": {"anions_around": 6.531, "median_bond_angstrom": 2.11}, "La": {"anions_around": 7.75, "median_bond_angstrom": 2.487}}, "largest_force_left_ev_angstrom": 0.02, "structure_from_learned_potential": {"lattice_angstrom": [[11.173, 0.0, 0.0], [0.0, 11.173, 0.0], [0.0, 0.0, 11.173]], "sites_fractional": [["O", 0.2946, 0.2387, 0.6203], ["Hf", 0.417, 0.4896, 0.3229], ["Hf", 0.3309, 0.9274, 0.5984], ["La", 0.9771, 0.5822, 0.9284], ["Hf", 0.5343, 0.5193, 0.6002], ["Hf", 0.2434, 0.4002, 0.7172], ["O", 0.003, 0.8088, 0.2588], ["O", 0.42, 0.0411, 0.928], ["O", 0.5933, 0.8821, 0.9355], ["O", 0.1813, 0.3938, 0.1544], ["O", 0.0061, 0.0514, 0.4686], ["O", 0.7251, 0.3553, 0.1759], ["O", 0.2565, 0.3105, 0.8951], ["Hf", 0.9828, 0.2532, 0.8308], ["O", 0.4702, 0.0499, 0.6214], ["Hf", 0.7324, 0.1606, 0.0821], ["Hf", 0.3696, 0.1918, 0.2753], ["Hf", 0.1385, 0.4058, 0.3318], ["Hf", 0.4495, 0.9295, 0.0757], ["Hf", 0.2337, 0.651, 0.4994], ["O", 0.687, 0.8721, 0.7126], ["O", 0.8821, 0.5865, 0.5594], ["O", 0.6993, 0.5346, 0.6814], ["O", 0.7654, 0.4346, 0.3987], ["O", 0.421, 0.4074, 0.6752], ["Hf", 0.8065, 0.4156, 0.5773], ["Hf", 0.9071, 0.9114, 0.1465], ["O", 0.8105, 0.2294, 0.4817], ["O", 0.806, 0.7793, 0.0452], ["La", 0.1132, 0.2054, 0.0963], ["O", 0.6161, 0.6843, 0.5354], ["O", 0.8043, 0.6477, 0.2858], ["O", 0.5326, 0.1712, 0.4133], ["O", 0.0999, 0.7605, 0.4632], ["O", 0.4287, 0.866, 0.7445], ["Hf", 0.1916, 0.7908, 0.0361], ["O", 0.1861, 0.5057, 0.5846], ["Hf", 0.8649, 0.4731, 0.239], ["Hf", 0.6551, 0.2993, 0.3507], ["O", 0.9155, 0.8912, 0.7789], ["O", 0.2597, 0.5485, 0.8386], ["O", 0.594, 0.9066, 0.4437], ["O", 0.3109, 0.3418, 0.3692], ["Hf", 0.411, 0.2271, 0.9346], ["Hf", 0.6902, 0.2703, 0.816], ["O", 0.6419, 0.3238, 0.6333], ["O", 0.5967, 0.0459, 0.1128], ["O", 0.0389, 0.3925, 0.9265], ["O", 0.0706, 0.277, 0.4522], ["Hf", 0.9399, 0.1798, 0.3631], ["O", 0.2701, 0.7499, 0.6457], ["O", 0.7393, 0.1451, 0.2738], ["O", 0.51, 0.3344, 0.2352], ["O", 0.2554, 0.0493, 0.4849], ["O", 0.5371, 0.8299, 0.2161], ["O", 0.5315, 0.4043, 0.4553], ["O", 0.4442, 0.4114, 0.9506], ["Hf", 0.5409, 0.9988, 0.7886], ["O", 0.5572, 0.6166, 0.2914], ["Hf", 0.942, 0.7044, 0.4038], ["Hf", 0.7605, 0.716, 0.6331], ["O", 0.512, 0.2022, 0.7782], ["O", 0.9882, 0.1012, 0.7046], ["O", 0.0058, 0.5351, 0.345], ["Hf", 0.2715, 0.4704, 0.0153], ["O", 0.4015, 0.5101, 0.1394], ["O", 0.8767, 0.5356, 0.0789], ["O", 0.7543, 0.8913, 0.2469], ["O", 0.5955, 0.2468, 0.9949], ["O", 0.0727, 0.1153, 0.9173], ["O", 0.8496, 0.3282, 0.7288], ["Hf", 0.1306, 0.15, 0.5843], ["Hf", 0.0703, 0.9616, 0.8258], ["Hf", 0.5101, 0.756, 0.4037], ["O", 0.8164, 0.0126, 0.0144], ["O", 0.4294, 0.0236, 0.2575], ["O", 0.3433, 0.8223, 0.4378], ["O", 0.7858, 0.6918, 0.826], ["O", 0.2722, 0.9098, 0.1399], ["O", 0.0944, 0.3007, 0.6964], ["O", 0.1784, 0.8085, 0.8571], ["O", 0.7102, 0.0839, 0.7909], ["O", 0.8282, 0.2369, 0.9418], ["O", 0.1969, 0.1468, 0.2717], ["Hf", 0.7693, 0.8798, 0.8931], ["Hf", 0.6859, 0.724, 0.177], ["Hf", 0.3401, 0.7181, 0.808], ["La", 0.1707, 0.9407, 0.3319], ["O", 0.3466, 0.2085, 0.0995], ["O", 0.9691, 0.0696, 0.2132], ["O", 0.615, 0.6075, 0.0475], ["O", 0.4157, 0.6026, 0.4834], ["O", 0.85, 0.8179, 0.5164], ["O", 0.2462, 0.561, 0.3359], ["Hf", 0.4722, 0.2338, 0.5918], ["Hf", 0.6395, 0.5989, 0.8676], ["O", 0.1944, 0.9979, 0.6968], ["O", 0.0385, 0.8871, 0.0136], ["Hf", 0.5672, 0.4274, 0.0784], ["O", 0.6776, 0.435, 0.9041], ["Hf", 0.6088, 0.0041, 0.298], ["La", 0.8255, 0.015, 0.6083], ["O", 0.4967, 0.6243, 0.7647], ["O", 0.9752, 0.3217, 0.2456], ["O", 0.3721, 0.7749, 0.9826], ["O", 0.1571, 0.6173, 0.0463]]}, "structure_after_r2scan": {"lattice_angstrom": [[11.199, 0.303, 0.647], [0.303, 11.016, -0.009], [0.647, -0.009, 11.086]], "sites_fractional": [["O", 0.3033, 0.2333, 0.6488], ["Hf", 0.4038, 0.4698, 0.341], ["Hf", 0.3767, 0.924, 0.5742], ["La", 0.9895, 0.6218, 0.9127], ["Hf", 0.5435, 0.51, 0.6062], ["Hf", 0.229, 0.4047, 0.7441], ["O", 0.0258, 0.8038, 0.2252], ["O", 0.4253, 0.0382, 0.9388], ["O", 0.5966, 0.8561, 0.9311], ["O", 0.1733, 0.3894, 0.1548], ["O", 0.0359, 0.0662, 0.4826], ["O", 0.7155, 0.3537, 0.1706], ["O", 0.2581, 0.3171, 0.9198], ["Hf", 0.9767, 0.2692, 0.8225], ["O", 0.4925, 0.0545, 0.6237], ["Hf", 0.7205, 0.1615, 0.0722], ["Hf", 0.3606, 0.1792, 0.3021], ["Hf", 0.1306, 0.3969, 0.334], ["Hf", 0.452, 0.9171, 0.0776], ["Hf", 0.2262, 0.6568, 0.518], ["O", 0.6977, 0.8803, 0.7012], ["O", 0.8899, 0.59, 0.531], ["O", 0.7092, 0.5405, 0.673], ["O", 0.7619, 0.4131, 0.3972], ["O", 0.4096, 0.4158, 0.6846], ["Hf", 0.8321, 0.4149, 0.5574], ["Hf", 0.9107, 0.9287, 0.1491], ["O", 0.7969, 0.1793, 0.467], ["O", 0.8413, 0.7884, 0.027], ["La", 0.1295, 0.1876, 0.0965], ["O", 0.6157, 0.6732, 0.5189], ["O", 0.7972, 0.6455, 0.2932], ["O", 0.5241, 0.1536, 0.4038], ["O", 0.0923, 0.7578, 0.4556], ["O", 0.4376, 0.8676, 0.7393], ["Hf", 0.1794, 0.8021, 0.0527], ["O", 0.1702, 0.5419, 0.6425], ["Hf", 0.8575, 0.4654, 0.2286], ["Hf", 0.6495, 0.2843, 0.3427], ["O", 0.9359, 0.8891, 0.7842], ["O", 0.2636, 0.5568, 0.8561], ["O", 0.5398, 0.8929, 0.4465], ["O", 0.2958, 0.3317, 0.4002], ["Hf", 0.415, 0.2315, 0.9543], ["Hf", 0.6861, 0.2774, 0.8133], ["O", 0.6399, 0.3371, 0.6363], ["O", 0.5975, 0.0285, 0.1051], ["O", 0.0425, 0.4252, 0.8752], ["O", 0.9938, 0.3388, 0.465], ["Hf", 0.9556, 0.1841, 0.369], ["O", 0.2874, 0.7658, 0.6415], ["O", 0.7247, 0.128, 0.2524], ["O", 0.4971, 0.3196, 0.2409], ["O", 0.2905, 0.0584, 0.4701], ["O", 0.5517, 0.806, 0.2113], ["O", 0.5218, 0.3795, 0.4651], ["O", 0.4412, 0.4162, 0.9722], ["Hf", 0.5438, 0.9962, 0.7852], ["O", 0.5616, 0.5651, 0.2775], ["Hf", 0.9505, 0.6999, 0.3762], ["Hf", 0.7536, 0.7179, 0.6098], ["O", 0.5163, 0.2042, 0.7854], ["O", 0.9991, 0.1026, 0.7139], ["O", 0.0014, 0.5317, 0.3039], ["Hf", 0.2699, 0.4868, 0.0327], ["O", 0.3834, 0.5194, 0.1631], ["O", 0.8475, 0.5561, 0.0759], ["O", 0.7569, 0.8782, 0.2438], ["O", 0.5881, 0.2508, 0.9981], ["O", 0.0777, 0.1446, 0.9073], ["O", 0.8463, 0.3095, 0.707], ["Hf", 0.1564, 0.1431, 0.5981], ["Hf", 0.0772, 0.9741, 0.8304], ["Hf", 0.5107, 0.7228, 0.3841], ["O", 0.8313, 0.0182, 0.0122], ["O", 0.4218, 0.0059, 0.2549], ["O", 0.3381, 0.8018, 0.4193], ["O", 0.7916, 0.6986, 0.8091], ["O", 0.2634, 0.922, 0.1451], ["O", 0.0976, 0.3061, 0.6764], ["O", 0.1643, 0.7996, 0.8671], ["O", 0.7127, 0.0738, 0.814], ["O", 0.8214, 0.2497, 0.9341], ["O", 0.1631, 0.1922, 0.3102], ["Hf", 0.7742, 0.892, 0.8868], ["Hf", 0.7217, 0.7096, 0.1512], ["Hf", 0.3367, 0.7224, 0.8065], ["La", 0.1748, 0.9315, 0.346], ["O", 0.3407, 0.193, 0.1228], ["O", 0.9867, 0.0552, 0.237], ["O", 0.6119, 0.6203, 0.0425], ["O", 0.4122, 0.5886, 0.4869], ["O", 0.8476, 0.8243, 0.492], ["O", 0.2271, 0.5447, 0.3686], ["Hf", 0.4765, 0.24, 0.6018], ["Hf", 0.6409, 0.6134, 0.8602], ["O", 0.2153, 0.9992, 0.6933], ["O", 0.0585, 0.9382, 0.019], ["Hf", 0.5608, 0.4458, 0.0916], ["O", 0.666, 0.4418, 0.8986], ["Hf", 0.5983, 0.9888, 0.2929], ["La", 0.8487, 0.0175, 0.6094], ["O", 0.5005, 0.6244, 0.7638], ["O", 0.9603, 0.3053, 0.2262], ["O", 0.3599, 0.7733, 0.9827], ["O", 0.139, 0.6288, 0.0609]]}, "run_times": ["r²SCAN and HSE06 on the channel's crystal in our DFT code (8 atoms): 26 s on 16 vCPUs (Intel Xeon).", "melt, quench and vibrations of the glass with PET-MAD, 6 runs (106 atoms): 1,339 to 1,938 s each on 4 vCPUs (AMD EPYC).", "r²SCAN relaxation of the glass in our DFT code, 6 runs (106 atoms): 173 to 441 s each on 16 vCPUs (AMD EPYC, Intel Xeon).", "levels of the glass in our DFT code, once with HSE06 and twice with dielectric-dependent PBE0, 6 runs (106 atoms): 516 to 2,639 s each on 16 vCPUs (AMD EPYC, Intel Xeon).", "melt and quench of the insulator on the channel with PET-MAD, 10 runs (213 atoms): 608 to 1,658 s each on 16 vCPUs (AMD EPYC, Intel Xeon).", "r²SCAN relaxation of the stack in our DFT code, 10 runs (213 atoms): 136 to 218 s each on 16 vCPUs (AMD EPYC)."]}